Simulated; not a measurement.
{"formula": "Y6Pd5Pt", "space_group": "Cmmm", "property": "relaxed structure and formation energy", "method": {"name": "r²SCAN", "program": "dft", "known_error": "On alloys and other crystals with few anions or none in our tests, it missed measured formation enthalpies by 0.05 eV per atom and volumes by 1.5% on average. Its competing phases and elements may have used any of our builds. Put on one zero, their energies agreed within 0.13 meV per atom in nine of ten, but about one magnetic run in fifty ended in another state."}, "notes": ["A learned potential took the relaxation's first steps, and DFT finished it. No distortion of lower symmetry was looked for, except any that an order of spins or orbitals brings, so the crystal may be unstable against one.", "The values with spin–orbit coupling rest on a further run, with no atom moved. All the others leave it out.", "The hull is built from a list of measured and predicted phases of these elements, in the same method. Most of those were relaxed by a learned potential and then loosely by DFT, which in a few left the potential's cell as it was.", "In our tests the cohesive energies of 22 transition metals missed by 0.4 eV per atom on average, and a compound carries its elements' errors in proportion.", "The states at the Fermi level are averaged over about 0.1 eV.", "A label such as Y1 counts that element's sites, in the structure's order.", "The formation energy is relative to hcp Y (ferromagnetic in r²SCAN, unlike the real metal; the moments lower that metal by about 40 meV per Y atom), fcc Pd (ferromagnetic in r²SCAN, unlike the real metal; the moments lower that metal by about 10 meV per Pd atom) and fcc Pt.", "Our list of phases has no other structure of this formula, so none was compared."], "structure": {"cell": {"a": 4.942, "b": 14.835, "c": 6.992}, "sites": [["Y", "4k", 0, 0, 0.2528], ["Y", "8n", 0, 0.3345, 0.2509], ["Pd", "2b", 0.5, 0, 0], ["Pd", "4i", 0, 0.1654, 0], ["Pd", "4j", 0, 0.1698, 0.5], ["Pt", "2c", 0.5, 0, 0.5]], "relaxed_in": "r²SCAN", "before_relaxation": {"source": "a calculated one from the Alexandria database", "space_group": "Cmmm", "cell": {"a": 5.006, "b": 14.971, "c": 6.955}, "sites": [["Y", "4k", 0, 0, 0.2528], ["Y", "8n", 0, 0.3346, 0.2507], ["Pd", "2b", 0.5, 0, 0], ["Pd", "4i", 0, 0.1657, 0], ["Pd", "4j", 0, 0.1702, 0.5], ["Pt", "2c", 0.5, 0, 0.5]]}}, "values": {"formation_energy_eV_per_atom": -0.959, "energy_above_hull_meV_per_atom": 39, "cohesive_energy_eV_per_atom": 5.2, "band_gap_eV": 0.0, "states_at_fermi_level_per_eV_per_atom": 0.58, "unenhanced_sommerfeld_coefficient_mJ_per_K2_per_mol_of_atoms": 1.37, "density_g_per_cm3": 8.17, "volume_Å3_per_atom": 21.36, "magnetic_order": "none", "formation_energy_with_spin_orbit_eV_per_atom": -0.954, "band_gap_with_spin_orbit_eV": 0.0, "states_at_fermi_level_with_spin_orbit_per_eV_per_atom": 0.57, "dimensions_of_bonding": 3, "is_polar": false, "nearest_neighbours_Å": {"Y–Pd": 3.0, "Y–Pt": 3.01}, "neighbours": {"Y1": "2 Pt at 3.02 Å, 6 Pd (2 at 3.02, 2 at 3.04 and 2 at 3.05 Å) and 6 Y (1 at 3.46, 4 at 3.48 and 1 at 3.54 Å)", "Y2": "7 Pd at 3.00 to 3.06 Å, 1 Pt at 3.01 Å and 6 Y (3 at 3.48, 1 at 3.51 and 2 at 3.52 Å)", "Pd1": "8 Y (4 at 3.02 and 4 at 3.04 Å), 4 Pd at 3.48 Å and 2 Pt at 3.50 Å", "Pd2": "8 Y (2 at 3.02, 4 at 3.03 and 2 at 3.06 Å) and 6 Pd (2 at 3.48, 2 at 3.50 and 2 at 3.52 Å)", "Pd3": "8 Y (2 at 3.00, 4 at 3.02 and 2 at 3.05 Å), 4 Pd (2 at 3.43 and 2 at 3.50 Å) and 2 Pt at 3.53 Å", "Pt": "8 Y (4 at 3.01 and 4 at 3.02 Å) and 6 Pd (2 at 3.50 and 4 at 3.53 Å)"}, "lowest_mixture_of_other_formulas": [{"formula": "Y4Pd3Pt", "space_group": "Pm", "share_of_atoms": 0.667, "formation_energy_eV_per_atom": -1.037, "structure_is_from": "OQMD"}, {"formula": "YPd", "space_group": "Cmcm", "share_of_atoms": 0.333, "formation_energy_eV_per_atom": -0.921, "structure_is_from": "the Materials Project"}], "energy_above_that_mixture_meV_per_atom": 39}, "notes_on_the_results": {"notes": ["No lower state came from starting with parallel spins."]}, "run_times": {"relaxation_and_ground_state": ["The learned potential PET-MAD, first guess at the structure, which DFT may not use (12 atoms): 21 s on 4 vCPUs (AMD EPYC).", "r²SCAN single point, 4 runs (12 atoms): from 18 s (48 k-points, spin-polarised) to 24 s (144 k-points, spin-polarised, light settings) on 4 vCPUs, summing to 83 s.", "r²SCAN single point (12 atoms, 360 k-points): 10 s on 16 vCPUs (AMD EPYC).", "r²SCAN relaxation (12 atoms, 144 k-points, 4 steps): 10 s on 16 vCPUs (AMD EPYC).", "r²SCAN single point with band energies (12 atoms, 200 k-points, bands at 190 k-points): 19 s on 16 vCPUs (AMD EPYC).", "r²SCAN single point with density of states (12 atoms, 72 k-points, 576-point k-mesh for the density of states): 14 s on 16 vCPUs (AMD EPYC).", "r²SCAN+SOC single point with density of states (12 atoms, 72 k-points, 576-point k-mesh for the density of states): 40 s on 16 vCPUs (AMD EPYC).", "Together these used 32 vCPU-minutes."]}}